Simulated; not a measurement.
{"formula": "CaGa2O4", "space_group": "Pna2_1", "property": "point defect", "of": {"defect": "interstitial H"}, "method": {"name": "HSE06 supercell at one k-point, with the atoms held where r²SCAN left them after a search in PBEsol, and corrected for its size", "program": "VASP 6.6.1, with our DFT code for the band gap and the permittivities, and pydefect 0.10.1 for the correction", "known_error": "Hydrogen's levels were 0.09 eV from measured ones on average in eight semiconductors, though in wide gaps it came out deep where a shallow state is also seen."}, "notes": ["Charges from +1 to −1 were calculated, in a supercell of 112 atoms whose images lie 12.0 Å apart. There, at one mean-value k-point, away from Γ, VASP relaxed eleven defect structures with PBEsol, and then, with r²SCAN, the best at each charge that the defect held. A relaxation stops, often at its first step in the second functional, once it is predicted to gain under 4 meV more in the first or 8 meV in the second, and that gain is counted. One that runs out of steps may have up to 50 meV left. The size correction (after Kumagai and Oba) uses a static permittivity of 10.7 to 12.6 by axis.", "Only its likeliest places were calculated, so a lower one may have been missed. Only the nearest neighbours are listed, so longer bonds may be left out.", "The remaining notes are on the crystal's structure and ground state.", "The gap in r²SCAN is typically 20 to 30% too narrow, by our tests."], "caution": "Some of these results are doubtful; see the notes after them.", "structure": {"cell": {"a": 10.329, "b": 7.727, "c": 9.133}, "sites": [["Ca", "4a", 0.1144, 0.0027, 0], ["Ca", "4a", 0.1796, 0.4933, 0.0482], ["Ga", "4a", 0.094, 0.6853, 0.6717], ["Ga", "4a", 0.1166, 0.2838, 0.6729], ["Ga", "4a", 0.129, 0.6917, 0.3448], ["Ga", "4a", 0.1517, 0.2399, 0.3458], ["O", "4a", 0.0314, 0.4764, 0.6081], ["O", "4a", 0.0423, 0.2404, 0.8529], ["O", "4a", 0.047, 0.1729, 0.1944], ["O", "4a", 0.0921, 0.1338, 0.5157], ["O", "4a", 0.1798, 0.6578, 0.8443], ["O", "4a", 0.1974, 0.4706, 0.3193], ["O", "4a", 0.2058, 0.7455, 0.5223], ["O", "4a", 0.2037, 0.7946, 0.1789]], "relaxed_in": "r²SCAN", "starting_structure": "a measured one from the Crystallography Open Database"}, "values": {"host_band_gap_eV": 4.87, "stable_charges": [1, -1], "transition_levels": [{"charges": "+1/-1", "above_valence_band_eV": 4.35, "below_conduction_band_eV": 0.52}]}, "ground_state": {"method": "r²SCAN", "program": "our DFT code", "energy_above_hull_meV_per_atom": 0, "magnetic_order": "none"}, "notes_on_the_results": {"notes": ["VASP then ran HSE06 on two of the defect's structures and on the perfect cell, with the atoms held. Those are the states that were stable in r²SCAN or might become so, and the hybrid hasn't tested any other charge. The valence-band top is the perfect cell's highest level, moved by r²SCAN's step from its k-point to the true top, and the gap of 4.9 eV is HSE06's by our DFT code.", "As the Fermi level rises through the gap, the defect's charge goes from +1 to −1. (+1/−1) lies 4.35 eV above the valence-band top and 0.52 eV below the conduction-band bottom. It takes more than one electron at once (negative U), and there the charge 0 lies 0.48 eV higher by a hydrogen-like estimate.", "Counting from the valence-band top, the study from r²SCAN's energies, in the same gap, has (+1/−1) at 4.17 eV.", "At a charge of +1, it has 1 O at 1.09 Å. At a charge of −1, it has 1 Ga at 1.67 Å.", "HSE06 often makes so wide a gap too narrow, by a few tenths of an eV or, in the widest, by over 2 eV, so levels may lie further from one edge or both than is given, and one just inside the true gap may be missed."]}, "run_times": {"this_property": ["Our DFT code, r²SCAN single point (56 atoms, 3×3×3 k-mesh): 32 s on 4 vCPUs (AMD EPYC 9R05).", "Our DFT code, HSE06 single point (56 atoms, 8 k-points): 94 s on 32 vCPUs (AMD EPYC).", "Our DFT code, r²SCAN single point with band energies (56 atoms, 36 k-points, bands at 4 k-points): 30 s on 16 vCPUs (Intel Xeon).", "Our DFT code, r²SCAN DFPT Γ-point phonons, permittivity and Born charges with their ground state (56 atoms, 3×3×3 k-mesh, further k-points of its own for the field's response): 15 min on 16 vCPUs (Intel Xeon).", "pydefect, finite-size charge corrections, 13 runs: 2 to 3 s each on 4 vCPUs, summing to 33 s.", "Its runs, timed or not, include those on the perfect crystal, and the semilocal search for the defect's structures."]}}